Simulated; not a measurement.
{"formula": "MgCo4Sn6", "space_group": "I-42m", "property": "Mössbauer parameters", "of": {"nucleus": "119Sn"}, "method": {"name": "r²SCAN", "program": "dft", "known_error": "In our tests its isomer shifts missed 27 measured ones by 0.12 mm/s on average, and its splittings were typically a quarter off, and too large for tin(II)."}, "notes": ["The parameters are for atoms at rest. Velocities are for the γ ray of 23.87 keV. The splitting has the sign of eQVzz, for the excited level's tabulated quadrupole moment Q of −132 mb (Stone, IAEA, INDC(NDS)-0833, 2021). A site's number counts its element's sites in the structure's order.", "The isomer shift is against CaSnO₃ or SnO₂, from the density at the nucleus by a straight line that is fitted to the measured shifts of 27 sites. How well it ranks similar crystals hasn't been tested.", "Spin–orbit coupling is left out, which can move the gradients at and beside Sn. In our tests it moved some heavy elements' by next to nothing, and Bi's in Bi₂Se₃ by over half.", "Where the asymmetry is near 1, the signs and Vzz's axis say little.", "The remaining notes are on the crystal's structure and ground state.", "r²SCAN puts the magnetic metals Cr, Fe and Co too low in energy beside many of their compounds, so one that has been made can seem unstable, most of all where that element is among its competing phases. r²SCAN puts grey tin, the reference for Sn, about 0.1 eV per atom too far below white tin, the metal (against the real difference in Mehl et al., arXiv:2010.07168). So a metal's formation energy can be about 0.1 eV too high for each Sn atom, as our fit to measured intermetallics also finds, with a wide scatter. That changes its energy above the hull only where elemental Sn is a competing phase."], "values": {"sites": {"Sn1": {"isomer_shift_mm_per_s": 1.87, "quadrupole_splitting_mm_per_s": -2.29, "Vzz_1e21_V_per_m2": 24.2, "asymmetry": 0.95, "Vzz_axis": "along c"}, "Sn2": {"isomer_shift_mm_per_s": 1.95, "quadrupole_splitting_mm_per_s": 2.06, "Vzz_1e21_V_per_m2": -24.8, "asymmetry": 0.05, "Vzz_axis": "towards a neighbouring Co"}}, "mean_isomer_shift_mm_per_s": 1.92}, "structure": {"cell": {"a": 6.578, "c": 9.345}, "sites": [["Mg", "2a", 0, 0, 0], ["Co", "8i", 0.175, 0.175, 0.4267], ["Sn", "4c", 0, 0.5, 0], ["Sn", "8i", 0.1673, 0.1673, 0.7119]], "relaxed_in": "r²SCAN", "starting_structure": "a calculated one from the Open Quantum Materials Database"}, "ground_state": {"method": "r²SCAN", "program": "dft", "energy_above_hull_meV_per_atom": 52, "magnetic_order": "none"}, "notes_on_the_results": {"notes": ["By Löwdin's projections, Sn1's valence shell holds 1.46 s and 2.81 p electrons, of which the p orbital along the axis of Vzz holds 0.74 electrons, and the two across it 1.04 each on average; Sn2's valence shell holds 1.50 s and 2.80 p electrons, of which the p orbital along the axis of Vzz holds 1.10 electrons, and the two across it 0.85 each on average. These counts move charge from anions to cations, so they compare only between sites with like neighbours, and to about 0.03 electron. In our tests such counts followed large changes of a gradient, but not always those of about 10%. In a few test crystals an s electron was worth about +3.6 mm/s of shift, and a p electron −0.4."]}, "run_times": {"this_property": ["r²SCAN single point with electric field gradients (11 atoms, 10×10×10 k-mesh): 20 s on 16 vCPUs (AMD EPYC).", "r²SCAN single point with electric field gradients (11 atoms, 432 k-points): 30 s on 4 vCPUs (AMD EPYC).", "r²SCAN single point (11 atoms, 432 k-points): 48 s on 4 vCPUs (AMD EPYC).", "Together these used 11 vCPU-minutes."]}}